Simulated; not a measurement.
{"formula": "C11H14ClN3O2S", "space_group": "P-1", "property": "band gap", "method": {"name": "HSE06, without phonons or spin–orbit coupling, but for the values that name the coupling", "program": "dft", "known_error": "In our tests on crystals of molecules or rare-gas atoms, HSE06's gap was 2 to 4.6 eV narrower than our G₀W₀'s and 3.8 narrower than one measured band gap, though 0.3 above one edge of absorption."}, "notes": ["Coordinates of k are in the reciprocal axes of the conventional cell."], "values": {"band_gap_eV": 4.32, "gap_type": "direct", "valence_top_at": "Γ", "conduction_bottom_at": "Γ", "least_direct_gap_eV": 4.32, "band_gap_with_spin_orbit_eV": 4.32}, "structure": {"cell": {"a": 6.782, "b": 6.831, "c": 14.586, "alpha": 98.56, "beta": 93.57, "gamma": 111.61}, "sites": [["C", "2i", -0.0335, 0.4498, 0.2335], ["C", "2i", -0.0122, 0.4236, 0.1389], ["C", "2i", 0.1512, 0.5464, 0.2968], ["C", "2i", 0.2037, 0.0167, 0.1701], ["C", "2i", 0.1891, 0.4944, 0.1083], ["C", "2i", 0.2687, 0.0112, 0.0721], ["C", "2i", 0.357, 0.6188, 0.2686], ["C", "2i", 0.372, 0.5926, 0.1727], ["C", "2i", 0.3992, 0.1256, 0.2426], ["C", "2i", 0.4497, 0.7063, 0.4209], ["C", "2i", 0.4899, 0.2129, 0.41], ["H", "2i", 0.1539, 0.6533, 0.912], ["H", "2i", 0.1299, 0.8633, 0.6047], ["H", "2i", 0.0966, 0.103, 0.179], ["H", "2i", 0.188, 0.6034, 0.7417], ["H", "2i", 0.1159, 0.8543, 0.1816], ["H", "2i", 0.1915, 0.1001, 0.6454], ["H", "2i", 0.1295, 0.9366, 0.0188], ["H", "2i", 0.1805, 0.0865, 0.3465], ["H", "2i", 0.2048, 0.4731, 0.0344], ["H", "2i", 0.257, 0.1438, 0.5017], ["H", "2i", 0.3567, 0.173, 0.0598], ["H", "2i", 0.3719, 0.9212, 0.0615], ["H", "2i", 0.4858, 0.2894, 0.232], ["H", "2i", 0.4906, 0.9578, 0.7648], ["O", "2i", 0.0706, 0.9739, 0.6111], ["O", "2i", 0.3156, 0.7149, 0.5958], ["N", "2i", 0.3388, 0.1314, 0.3365], ["N", "2i", 0.4165, 0.2134, 0.4971], ["N", "2i", 0.4766, 0.2923, 0.6601], ["S", "2i", 0.1716, 0.5968, 0.4181], ["Cl", "2i", 0.3774, 0.3147, 0.8644]], "relaxed_in": "r²SCAN+rVV10", "starting_structure": "a measured one from the Crystallography Open Database"}, "ground_state": {"method": "r²SCAN+rVV10", "program": "dft", "energy_above_hull_meV_per_atom": 183, "band_gap_eV": 3.57, "magnetic_order": "none"}, "notes_on_the_results": {"notes": ["The valence bands are as high at the zone-boundary point k = (0, 0, 0.5), to within 0.01 eV.", "Spin–orbit coupling doesn't change the gap in r²SCAN on this structure, and so is taken not to change HSE06's.", "The remaining notes are on the crystal's structure and ground state.", "Its volume ends 8% smaller than in the measured structure from which it began. The calculation leaves out thermal and zero-point expansion."]}, "run_times": {"this_property": ["HSE06 single point with band energies (64 atoms, 12 k-points, bands at 6 k-points): 20 s on 32 vCPUs (AMD EPYC).", "r²SCAN single point, 2 runs (64 atoms): 11 s (18 k-points) and 20 s (72 k-points) on 16 vCPUs (Intel Xeon).", "r²SCAN single point with band energies, 2 runs (64 atoms, 18 k-points): 15 s (bands at 66 k-points) and 25 s (bands at 37 k-points) on 16 vCPUs.", "r²SCAN+SOC single point with band energies (64 atoms, 18 k-points, with a search for the band edges over many further k-points): 27 s on 16 vCPUs (Intel Xeon).", "Together these used 37 vCPU-minutes.", "Of these, the runs added for a study of the band edges with spin–orbit coupling (methods run: r²SCAN, r²SCAN+SOC) used 26 vCPU-minutes.", "A calculation may also rest on runs that weren't added for it."]}}